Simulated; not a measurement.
{"formula": "Cu3PSe2S2", "space_group": "Pmn2_1", "property": "Seebeck coefficient against doping and temperature", "of": {"carriers": "electrons"}, "method": {"name": "Boltzmann equation at a constant relaxation time, on HSE06's bands with spin–orbit coupling, as our own script fitted them to its levels and r²SCAN's", "program": "The DFT code and BoltzTraP2 26.3.1", "known_error": "In our tests on 16 doped crystals with gaps under 1 eV in r²SCAN, it missed 66 measured coefficients by 20 μV/K in the median, and nine in ten by under 70."}, "notes": ["BoltzTraP2 interpolated the bands from 275 k-points that symmetry leaves distinct, and misses further points near the edges by about 2 meV.", "Each mass is that of one parabolic band with as many electrons and the same conductivity or Seebeck coefficient.", "The values without an axis are for grains of all orientations side by side.", "While one sign of carrier conducts, the coefficient depends on how the relaxation time changes with energy, and not on its length. The second set of values has scattering in proportion to the density of states, which in doped crystals missed measurements by more, nearly always falling short, and sometimes had the wrong sign.", "The highest power factor is sought among the dopings of 10¹⁷ to 10²¹ per cm³ that give the coefficient the carriers' own sign, and leave the Fermi level within 0.5 eV of the gap.", "Doping only moves the Fermi level in the static crystal's bands, which is crude at 10²¹ per cm³. Phonon drag and polarons are left out, and whether the crystal can be so doped or so heated isn't calculated.", "The remaining notes are on the crystal's structure and ground state.", "r²SCAN puts Cu's and Ag's filled d levels too high, so such a compound's gap is typically 0.6 to 1.1 eV too narrow, and can close."], "caution": "Some of these results are doubtful; see the notes after them.", "values": {"net_doping_per_cm3": [1e+18, 1e+19, 1e+20, 1e+21], "seebeck_coefficient_microvolt_per_K": {"300 K": [-548, -356, -189, -59], "600 K": [-666, -469, -276, -106], "900 K": [-717, -519, -322, -136]}, "seebeck_coefficient_with_scattering_by_density_of_states_microvolt_per_K": {"300 K": [-384, -199, -78, -32], "600 K": [-549, -354, -178, -61], "900 K": [-630, -433, -243, -87]}, "seebeck_coefficient_by_axis_microvolt_per_K": {"a": {"300 K": [-558, -366, -197, -65], "600 K": [-677, -479, -286, -115], "900 K": [-727, -529, -332, -145]}, "b": {"300 K": [-490, -299, -140, -67], "600 K": [-632, -435, -249, -107], "900 K": [-701, -503, -310, -137]}, "c": {"300 K": [-560, -366, -195, -50], "600 K": [-662, -464, -270, -91], "900 K": [-707, -508, -312, -123]}}, "conductivity_over_relaxation_time_1e18_per_ohm_m_s": {"300 K": [0.048, 0.47, 4.2, 30], "600 K": [0.036, 0.35, 3.4, 28], "900 K": [0.029, 0.29, 2.9, 24]}, "conductivity_over_relaxation_time_by_axis_1e18_per_ohm_m_s": {"a": {"300 K": [0.067, 0.66, 6.0, 48], "600 K": [0.054, 0.54, 5.2, 45], "900 K": [0.047, 0.47, 4.6, 41]}, "b": {"300 K": [0.023, 0.22, 1.5, 7.4], "600 K": [0.011, 0.11, 1.0, 7.1], "900 K": [0.0084, 0.084, 0.81, 6.4]}, "c": {"300 K": [0.054, 0.54, 5.0, 35], "600 K": [0.042, 0.41, 4.0, 31], "900 K": [0.033, 0.33, 3.2, 26]}}, "undoped_seebeck_coefficient_microvolt_per_K": {"900 K": -53}, "undoped_seebeck_coefficient_with_scattering_by_density_of_states_microvolt_per_K": {"900 K": 112}, "undoped_seebeck_coefficient_by_axis_microvolt_per_K": {"a": {"900 K": 93}, "b": {"900 K": -56}, "c": {"900 K": -354}}, "undoped_conductivity_over_relaxation_time_1e18_per_ohm_m_s": {"900 K": 0.00064}, "undoped_conductivity_over_relaxation_time_by_axis_1e18_per_ohm_m_s": {"a": {"900 K": 0.0012}, "b": {"900 K": 0.00018}, "c": {"900 K": 0.00057}}, "undoped_carriers_of_each_sign_per_cm3": {"900 K": 1.1e+16}, "fermi_level_above_the_conduction_band_bottom_eV": {"300 K": [-0.08, -0.02, 0.05, 0.18], "600 K": [-0.25, -0.13, -0.01, 0.17], "900 K": [-0.45, -0.27, -0.08, 0.14]}, "conductivity_mass_in_electron_masses": {"300 K": [0.59, 0.6, 0.68, 0.93], "600 K": [0.79, 0.8, 0.83, 1.0], "900 K": [0.96, 0.96, 0.98, 1.2]}, "seebeck_mass_in_electron_masses": {"300 K": [1.5, 1.6, 1.9, 2.0], "600 K": [1.9, 1.9, 2.0, 1.9], "900 K": [1.9, 1.9, 1.9, 1.8]}, "highest_power_factor_over_relaxation_time_1e10_W_per_m_K2_s": {"300 K": 17, "600 K": 36, "900 K": 48}, "doping_at_that_power_factor_per_cm3": {"300 K": 2e+20, "600 K": 4e+20, "900 K": 6e+20}, "seebeck_coefficient_at_that_power_factor_microvolt_per_K": {"300 K": -135, "600 K": -161, "900 K": -175}, "gap_of_these_bands_eV": 1.56}, "structure": {"cell": {"a": 7.371, "b": 6.509, "c": 6.238}, "sites": [["Cu", "2a", 0, 0.1721, 0], ["Cu", "4b", 0.2476, 0.3406, 0.4621], ["P", "2a", 0, 0.8188, 0.492], ["Se", "2a", 0, 0.1435, 0.6127], ["Se", "2a", 0, 0.8241, 0.1311], ["S", "4b", 0.2348, 0.6623, 0.6016]], "relaxed_in": "r²SCAN", "starting_structure": "a calculated one from the Materials Project"}, "ground_state": {"method": "r²SCAN", "program": "dft", "energy_above_hull_meV_per_atom": 19, "magnetic_order": "none"}, "notes_on_the_results": {"notes": ["The bands are r²SCAN's, corrected by a fit to HSE06's own levels at 38 k-points. Near the edges the fit misses a point that is left out of it by about 6 meV, on average.", "The bands have a gap of 1.56 eV, against a gap of 0.80 eV in r²SCAN with spin–orbit coupling.", "Within 0.3 eV of their bottom, the conduction bands have minima at Γ (one valley), at a point near k = (0, 0, 0.38) (2 valleys, 0.02 eV higher), at a point near k = (0, 0.4, 0.35) (2 valleys, in one spin–orbit branch, 0.08 eV higher), at the zone-boundary point k = (0, 0.5, 0.5) (one valley, in one spin–orbit branch, 0.14 eV higher) and further off at other points. Here k is in the reciprocal axes of the conventional cell. Valleys with a barrier of under 15 meV between them count as one. Where the coupling parts the spins, a valley that is named for a point may lie beside it.", "The undoped values hang on the gap, and the coefficient above all on the assumption that electrons and holes have the same relaxation time. At 900 K the two sets disagree even in its sign, so the bands alone don't settle it. At 900 K they hold only for a perfect crystal, since a real one's defects can outnumber so few carriers. At 300 and 600 K the gap is too wide for the sums to give them."]}, "run_times": {"this_property": ["r²SCAN+SOC single point with band energies, 10 runs (16 atoms, 72 k-points): from 26 s (bands at 8 k-points) to 70 s (bands at 53 k-points) on 16 vCPUs (AMD EPYC), summing to 8.1 min.", "Gaussian-process model of a hybrid's correction to the bands, 3 runs: 2 to 3 s each on 4 vCPUs (AMD EPYC), summing to 7 s.", "HSE06+SOC single point with band energies, 5 runs (16 atoms, 3×3×3 k-mesh, bands at 6 k-points, light settings): 2.1 to 2.7 min each on 32 vCPUs (AMD EPYC), summing to 12 min.", "BoltzTraP2, band interpolation and Boltzmann transport (16 atoms, 18 bands, 275 irreducible k-points): 14 s on 4 vCPUs (AMD EPYC).", "BoltzTraP2, band interpolation and search for valleys (16 atoms, 18 bands, 275 irreducible k-points): 9 s on 4 vCPUs (AMD EPYC).", "Together these used 8.8 vCPU-hours."]}}